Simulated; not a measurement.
{"formula": "Ba2SrWO6", "space_group": "P2_1/c", "property": "band gap under pressure", "method": {"name": "r²SCAN, from cells of slightly less and more volume with the shape and atoms relaxed, at 0 K", "program": "dft", "known_error": "In our tests of r²SCAN on nine mostly stiff crystals without moments, the gap's dE/d ln V was on average 1.0 eV from the measured one and its dE/dP 7 meV per GPa, though a soft crystal's error per GPa can be many times that."}, "notes": ["The slopes leave out spin–orbit coupling, which can change them.", "The remaining notes are on the crystal's structure and ground state.", "In a wide-gap oxide of Ti, V, Nb, Ta, Mo or W, the gap in r²SCAN is typically 0 to 15% below the measured edge of absorption, by our tests."], "caution": "Some of these results are doubtful; see the notes after them.", "values": {"gap_slope_with_pressure_meV_per_GPa": 4.5, "gap_slope_with_log_volume_eV": -0.51, "least_direct_gap_slope_with_log_volume_eV": -1.84, "hydrostatic_bulk_modulus_GPa": 113}, "structure": {"cell": {"a": 6.112, "b": 6.056, "c": 10.466, "beta": 125.07}, "sites": [["Ba", "4e", 0.257, 0.0169, 0.7512], ["Sr", "2a", 0, 0, 0], ["W", "2d", 0.5, 0, 0.5], ["O", "4e", 0.2113, 0.0111, 0.2811], ["O", "4e", 0.2994, 0.7039, 0.0368], ["O", "4e", 0.3415, 0.2433, 0.5393]], "relaxed_in": "r²SCAN", "starting_structure": "a calculated one from the Alexandria database"}, "ground_state": {"method": "r²SCAN", "program": "dft", "energy_above_hull_meV_per_atom": 0, "band_gap_eV": 3.39, "band_gap_with_spin_orbit_eV": 3.36, "magnetic_order": "none"}, "notes_on_the_results": {"notes": ["With 2% less and more volume (steps of 0.02 in ln V), and the shape and atoms relaxed, the pressure changes by +2.36 and −2.15 GPa, which is a bulk modulus of 113 GPa. Each 1% of volume changes a by 0.20%, b by 0.41% and c by 0.34%, and the angles too.", "The r²SCAN gap changes by +9 meV when squeezed and by −12 meV when stretched, so dE/d ln V is −0.51 eV and dE/dP is 4.5 meV per GPa.", "The least direct gap changes by +37 meV when squeezed and by −37 meV when stretched, so its dE/d ln V is −1.84 eV and its dE/dP is 16.4 meV per GPa.", "A slope of under 1 eV in the volume is within the method's error, so even its sign is unsure."]}, "run_times": {"this_property": ["r²SCAN relaxation in a fixed cell, 7 runs (20 atoms, 108 k-points): from 10 s (3 steps) to 25 s (4 steps) on 16 vCPUs (AMD EPYC), summing to 2.2 min.", "r²SCAN single point with band energies, 3 runs (20 atoms, 36 k-points): from 10 s (bands at 49 k-points) to 14 s (bands at 80 k-points) on 16 vCPUs, summing to 35 s.", "Together these used 45 vCPU-minutes."]}}